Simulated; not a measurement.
{"formula": "Sc3Ru2Cu", "space_group": "P4/mmm", "property": "electric field gradients and quadrupole couplings", "method": {"name": "r²SCAN", "program": "dft", "known_error": "In our tests on 74 crystals, 83 quadrupole couplings of various elements lay typically 10% from the measured ones, and within 25% four times in five, though small ones can be far off."}, "notes": ["The gradients are for atoms at rest. Vzz is the tensor's principal value of largest size. A coupling is the size of eQVzz/h, for the isotope's tabulated quadrupole moment Q (Stone, IAEA, INDC(NDS)-0833, 2021). A site's number counts its element's sites in the structure's order."], "caution": "Some of these results are doubtful; see the notes after them.", "values": {"sites": {"Sc1": {"Vzz_1e21_V_per_m2": null}, "Sc2": {"Vzz_1e21_V_per_m2": 2.28, "asymmetry": 0.0, "isotope": "45Sc", "quadrupole_coupling_size_MHz": 12.1, "highest_NQR_line_MHz": 2.6}, "Ru": {"Vzz_1e21_V_per_m2": 2.34, "asymmetry": 0.0, "isotope": "101Ru", "quadrupole_coupling_size_MHz": 26.0, "highest_NQR_line_MHz": 7.79}, "Cu": {"Vzz_1e21_V_per_m2": -3.01, "asymmetry": 0.0, "Vzz_axis": "along c (towards a neighbouring Ru)", "isotope": "63Cu", "quadrupole_coupling_size_MHz": 16.0, "highest_NQR_line_MHz": 8.02}}}, "structure": {"cell": {"a": 3.239, "c": 9.46}, "sites": [["Sc", "1a", 0, 0, 0], ["Sc", "2g", 0, 0, 0.3254], ["Ru", "2h", 0.5, 0.5, 0.1721], ["Cu", "1d", 0.5, 0.5, 0.5]], "relaxed_in": "r²SCAN", "starting_structure": "a calculated one from the Open Quantum Materials Database"}, "ground_state": {"method": "r²SCAN", "program": "dft", "energy_above_hull_meV_per_atom": 2, "magnetic_order": "none"}, "notes_on_the_results": {"notes": ["In 10²¹ V/m², Vzz comes out as −0.15 (asymmetry 0.00) at Sc1. That isn't given as a value, since it changes much with the k-points.", "By Löwdin's projections, Cu's d orbitals hold 9.70 electrons, and dxy + dx²−y² − (dxz + dyz)/2 − dz² is +0.03, with z along the axis of Vzz. These counts move charge from anions to cations, so they compare only between sites with like neighbours, and to about 0.03 electron. A positive imbalance makes Vzz more positive, but uneven p orbitals, which aren't counted, often outweigh it.", "At Sc2 and Ru, a coarser mesh of k-points may change the gradient by up to a quarter, or by 0.04 × 10²¹ V/m² where it is small."]}, "run_times": {"this_property": ["r²SCAN single point with electric field gradients (6 atoms, 3,888 k-points): 13 s on 16 vCPUs (AMD EPYC).", "r²SCAN single point with electric field gradients (6 atoms, 1,960 k-points): 23 s on 4 vCPUs (AMD EPYC).", "r²SCAN single point (6 atoms, 864 k-points): 14 s on 4 vCPUs (AMD EPYC).", "Together these used 5.9 vCPU-minutes."]}}